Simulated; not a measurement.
{"series": "P in the voids of amorphous Ta–N", "what_changes": "the share of N", "about": "These values are gathered from the members' own records, and the series may have further members that aren't given here. A pair of members is compared in the methods that have both. The methods disagree on it if two put it in opposite orders, each by more than any stated margin, and it's otherwise too close to tell if one is within that margin. Signs are counted likewise. A percentage is null where the mean size is within the margin. Agreement between methods doesn't show that they're right.", "quantities": [{"quantity": "the mean solution energy of an extra atom that was put into a void, against its element, in eV", "methods_and_checks": ["Plane-wave PAW DFT, on paths that a learned potential proposed, in cells of 100 to 120 atoms that learned potentials quenched. The other methods are single points on them, and PBEsol's and RPBE's are scaled to their own volumes. This missed its check. It rests on three loose measurements of Cu's activation energy, with a mark of 25% on average. The last probably includes the energy of solution, and our mean top over the element is 58% under it. We found no value that we could use for amorphous Ta–N, Ta–Si–N, Ti–Si–N, W–N or a carbide. In 32 scored cases in metallic glasses the same barrier was on average 53% off, and too low in all. So these single hops' barriers and rates shouldn't be taken for those of long-range diffusion. No solution energy was checked. Sites differ, so in nitrides and carbides a case's mean solution energy has a standard error of about 0.24 eV (34% of its typical size), and its mean barrier one of 0.23 eV (18%). In other hosts those are 0.16 eV (26%) and 0.18 eV (16%)."], "members": [{"member": "amorphous Ta₄N", "r²SCAN": -2.5, "PBEsol": -2.58, "RPBE": -2.2}, {"member": "amorphous Ta₂N", "note": "In 1 of 6 places it took a host atom's site. Its record has doubts on 2 of 6 places.", "r²SCAN": -1.88, "PBEsol": -2.08, "RPBE": -1.64}, {"member": "amorphous TaN", "note": "Its record has doubts on 2 of 6 places.", "PBEsol": -0.12, "RPBE": 0.36}, {"member": "amorphous Ta₄N₅", "note": "In 2 of 6 places it took a host atom's site. Its record has doubts on 3 of 6 places.", "r²SCAN": -0.12, "PBEsol": -0.36, "RPBE": 0.12}]}, {"quantity": "the mean barrier of the lowest single hop that was found from where it came to rest, in eV", "methods_and_checks": ["Plane-wave PAW DFT, on paths that a learned potential proposed, in cells of 100 to 120 atoms that learned potentials quenched. The other methods are single points on them, and PBEsol's and RPBE's are scaled to their own volumes. This missed its check. It rests on three loose measurements of Cu's activation energy, with a mark of 25% on average. The last probably includes the energy of solution, and our mean top over the element is 58% under it. We found no value that we could use for amorphous Ta–N, Ta–Si–N, Ti–Si–N, W–N or a carbide. In 32 scored cases in metallic glasses the same barrier was on average 53% off, and too low in all. So these single hops' barriers and rates shouldn't be taken for those of long-range diffusion. No solution energy was checked. Sites differ, so in nitrides and carbides a case's mean solution energy has a standard error of about 0.24 eV (34% of its typical size), and its mean barrier one of 0.23 eV (18%). In other hosts those are 0.16 eV (26%) and 0.18 eV (16%)."], "members": [{"member": "amorphous Ta₄N", "r²SCAN": 2.23, "PBEsol": 2.23, "RPBE": 2.03}, {"member": "amorphous Ta₂N", "note": "In 1 of 6 places it took a host atom's site. Its record has doubts on 2 of 6 places.", "r²SCAN": 2.08, "PBEsol": 2.07, "RPBE": 1.93}, {"member": "amorphous TaN", "note": "Its record has doubts on 2 of 6 places.", "r²SCAN": 1.72, "PBEsol": 1.86, "RPBE": 1.54}, {"member": "amorphous Ta₄N₅", "note": "In 2 of 6 places it took a host atom's site. Its record has doubts on 3 of 6 places.", "r²SCAN": 2.1, "PBEsol": 1.87, "RPBE": 1.91}], "agreement": {"margin": 0.05, "all methods": {"on_each_member's_sign": {"agree": 4, "disagree": 0}, "on_each_pair's_order": {"agree": 4, "disagree": 0, "too_close_to_tell": 2}}, "PBEsol against r²SCAN": {"on_each_member's_sign": {"agree": 4, "disagree": 0}, "on_each_pair's_order": {"agree": 4, "disagree": 0, "too_close_to_tell": 2}, "mean_difference": -0.025, "mean_absolute_difference_as_percent_of_the_mean_size": 4.7, "mean_absolute_difference_in_changes_between_members_as_percent_of_their_mean_size": 72.3}, "RPBE against r²SCAN": {"on_each_member's_sign": {"agree": 4, "disagree": 0}, "on_each_pair's_order": {"agree": 5, "disagree": 0, "too_close_to_tell": 1}, "mean_difference": -0.18, "mean_absolute_difference_as_percent_of_the_mean_size": 8.9, "mean_absolute_difference_in_changes_between_members_as_percent_of_their_mean_size": 10.3}}}, {"quantity": "the mean energy at that hop's top, against the guest's element, in eV", "methods_and_checks": ["Plane-wave PAW DFT, on paths that a learned potential proposed, in cells of 100 to 120 atoms that learned potentials quenched. The other methods are single points on them, and PBEsol's and RPBE's are scaled to their own volumes. This missed its check. It rests on three loose measurements of Cu's activation energy, with a mark of 25% on average. The last probably includes the energy of solution, and our mean top over the element is 58% under it. We found no value that we could use for amorphous Ta–N, Ta–Si–N, Ti–Si–N, W–N or a carbide. In 32 scored cases in metallic glasses the same barrier was on average 53% off, and too low in all. So these single hops' barriers and rates shouldn't be taken for those of long-range diffusion. No solution energy was checked. Sites differ, so in nitrides and carbides a case's mean solution energy has a standard error of about 0.24 eV (34% of its typical size), and its mean barrier one of 0.23 eV (18%). In other hosts those are 0.16 eV (26%) and 0.18 eV (16%)."], "members": [{"member": "amorphous Ta₄N", "r²SCAN": -0.28, "PBEsol": -0.35, "RPBE": -0.17}, {"member": "amorphous Ta₂N", "note": "In 1 of 6 places it took a host atom's site. Its record has doubts on 2 of 6 places.", "r²SCAN": 0.2, "PBEsol": -0.01, "RPBE": 0.29}, {"member": "amorphous TaN", "note": "Its record has doubts on 2 of 6 places.", "r²SCAN": 1.93, "PBEsol": 1.74, "RPBE": 1.9}, {"member": "amorphous Ta₄N₅", "note": "In 2 of 6 places it took a host atom's site. Its record has doubts on 3 of 6 places.", "r²SCAN": 1.98, "PBEsol": 1.52, "RPBE": 2.03}], "agreement": {"margin": 0.05, "all methods": {"on_each_member's_sign": {"agree": 3, "disagree": 0, "too_close_to_tell": 1}, "on_each_pair's_order": {"agree": 5, "disagree": 1}}, "PBEsol against r²SCAN": {"on_each_member's_sign": {"agree": 3, "disagree": 0, "too_close_to_tell": 1}, "on_each_pair's_order": {"agree": 5, "disagree": 0, "too_close_to_tell": 1}, "mean_difference": -0.232, "mean_absolute_difference_as_percent_of_the_mean_size": 21.2, "mean_absolute_difference_in_changes_between_members_as_percent_of_their_mean_size": 14.0}, "RPBE against r²SCAN": {"on_each_member's_sign": {"agree": 4, "disagree": 0}, "on_each_pair's_order": {"agree": 5, "disagree": 0, "too_close_to_tell": 1}, "mean_difference": 0.055, "mean_absolute_difference_as_percent_of_the_mean_size": 6.4, "mean_absolute_difference_in_changes_between_members_as_percent_of_their_mean_size": 5.4}}}]}